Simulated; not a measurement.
{"formula": "CaY12Co6", "space_group": "Im-3", "property": "plasma frequency and Fermi velocity", "method": {"name": "r²SCAN", "program": "The DFT code and BoltzTraP2 26.3.1", "known_error": "In our tests on 28 metals, its plasma frequencies missed the measured ones by 13% in the median and were mostly too high, most of all in the magnets Fe and FeSn, at 1.7 and 2.6 times the measured."}, "notes": ["BoltzTraP2 interpolated the bands from 176 irreducible k-points. The sums over the Fermi surface are at 300 K, without spin–orbit coupling. The plasma frequency is Drude's, unscreened. All electrons are taken to have one mean free path λ, which isn't calculated. Correlations that make electrons heavier are left out.", "These are the figures of the magnetic order that is given, and can change much with that order.", "The remaining notes are on the crystal's structure and ground state.", "r²SCAN puts the magnetic metals Cr, Fe and Co too low in energy beside many of their compounds, so one that has been made can seem unstable, most of all where that element is among its competing phases.", "r²SCAN can give a metal moments that are too large, or that the real one lacks, and can choose the wrong order."], "structure": {"cell": {"a": 9.928}, "sites": [["Ca", "2a", 0, 0, 0], ["Y", "24g", 0, 0.1931, 0.3132], ["Co", "12e", 0.1099, 0, 0.5]], "relaxed_in": "r²SCAN", "starting_structure": "a calculated one from the Alexandria database"}, "values": {"plasma_frequency_eV": 1.44, "rms_fermi_velocity_1e5_m_per_s": 1.81, "resistivity_times_mean_free_path_1e-16_ohm_m2": 46.2, "spin_polarisation_of_current_percent": 19}, "ground_state": {"method": "r²SCAN", "program": "dft", "energy_above_hull_meV_per_atom": 63, "magnetic_order": "ferrimagnetic"}, "notes_on_the_results": {"notes": ["The mean plasma frequency is 1.11 eV for the majority spin and 0.92 eV for the minority spin, which add in squares. In these sums the two spins have 0.28 and 0.35 states per eV and atom, with root-mean-square velocities of 2.09 and 1.54 × 10⁵ m/s. With one relaxation time, the current's spin polarisation is 19%, in favour of the majority spin."]}, "run_times": {"this_property": ["r²SCAN single point with band energies, 7 runs (19 atoms, 6×6×6 k-mesh, spin-polarised): from 39 s (bands at 76 k-points) to 4.1 min (bands at 320 k-points) on 16 vCPUs, summing to 15 min.", "BoltzTraP2, band interpolation and Boltzmann transport, 4 runs (19 atoms): from 5 s (24 bands, 76 irreducible k-points) to 6 s (25 bands, 176 irreducible k-points) on 4 vCPUs (AMD EPYC), summing to 23 s.", "Together these used 3.9 vCPU-hours."]}}